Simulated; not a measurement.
{"formula": "MgTa3Ru4", "space_group": "Pmmm", "property": "magnetic moments under pressure", "method": {"name": "r²SCAN, from cells of slightly less and more volume with the shape and atoms relaxed, at 0 K", "program": "dft", "known_error": "In our tests of r²SCAN on three strongly magnetic metals, the net moment's fall with pressure was within 12% of the measured one in two of them, but three times too small in YFe₂, and in 29 crystals whose d ln m/d ln V was 1 or more, another meta-GGA found no magnetic order in half, and typically differed by a factor of two in the rest."}, "notes": ["The values leave out spin–orbit coupling."], "caution": "The crystal's structure or ground state is in some doubt; see the notes after the results.", "values": {"log_moment_slope_with_log_volume": null, "hydrostatic_bulk_modulus_GPa": 236}, "structure": {"cell": {"a": 3.146, "b": 4.445, "c": 8.823}, "sites": [["Mg", "1a", 0, 0, 0], ["Ta", "1c", 0, 0, 0.5], ["Ta", "2r", 0, 0.5, 0.241], ["Ru", "1f", 0.5, 0.5, 0], ["Ru", "1h", 0.5, 0.5, 0.5], ["Ru", "2s", 0.5, 0, 0.2567]], "relaxed_in": "r²SCAN", "starting_structure": "a calculated one from the Alexandria database"}, "ground_state": {"method": "r²SCAN", "program": "dft", "energy_above_hull_meV_per_atom": 36, "magnetic_order": "ferromagnetic", "kind_of_order_is_decided_in_this_method": false}, "notes_on_the_results": {"notes": ["With 2% less and more volume (steps of 0.02 in ln V), and the shape and atoms relaxed, in the same magnetic order, the pressure changes by +4.93 and −4.51 GPa, which is a bulk modulus of 236 GPa. Each 1% of volume changes a by 0.32%, b by 0.36% and c by 0.31%.", "The moments are too weak for a slope, at 0.022 μB per atom. From the squeezed cell to the stretched one, the integral of the spin density's size is 0.015, 0.022 and 0.029 μB per atom.", "The remaining notes are on the crystal's structure and ground state.", "The crystal lies 36 meV per atom above another structure of this formula, one built by analogy with a form of MgRu₄Sn₃, in space group I4/mmm.", "The magnetic order is undecided, since the lowest states are too close to rank with confidence. DFT often gives a metal weak moments that the real one lacks, so this one's may not be real."]}, "run_times": {"this_property": ["r²SCAN relaxation in a fixed cell, 6 runs (8 atoms, 704 k-points, spin-polarised): from 22 s (2 steps) to 69 s (4 steps) on 16 vCPUs, summing to 3.6 min."]}}